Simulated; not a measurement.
{"formula": "Y3Pt2", "space_group": "P4/mbm", "property": "plasma frequency and Fermi velocity", "method": {"name": "r²SCAN", "program": "The DFT code and BoltzTraP2 26.3.1", "known_error": "In our tests on 28 metals, its plasma frequencies missed the measured ones by 13% in the median and were mostly too high, most of all in the magnets Fe and FeSn, at 1.7 and 2.6 times the measured."}, "notes": ["BoltzTraP2 interpolated the bands from 236 irreducible k-points. The sums over the Fermi surface are at 300 K, without spin–orbit coupling. The plasma frequency is Drude's, unscreened. All electrons are taken to have one mean free path λ, which isn't calculated. Correlations that make electrons heavier are left out."], "structure": {"cell": {"a": 7.678, "c": 4.029}, "sites": [["Y", "2a", 0, 0, 0], ["Y", "4h", 0.1602, 0.6602, 0.5], ["Pt", "4g", 0.3609, 0.8609, 0]], "relaxed_in": "r²SCAN", "starting_structure": "a calculated one from the Open Quantum Materials Database"}, "values": {"plasma_frequency_eV": 2.22, "rms_fermi_velocity_1e5_m_per_s": 2.95, "resistivity_times_mean_free_path_1e-16_ohm_m2": 30.9, "lowest_plasma_frequency_eV": 1.92, "highest_plasma_frequency_eV": 2.72, "resistivity_times_mean_free_path_along_best_axis_1e-16_ohm_m2": 19.9, "resistivity_times_mean_free_path_along_worst_axis_1e-16_ohm_m2": 42.8}, "ground_state": {"method": "r²SCAN", "program": "dft", "energy_above_hull_meV_per_atom": 31, "magnetic_order": "none"}, "notes_on_the_results": {"notes": ["The plasma frequency is 1.92 eV in the ab plane and 2.72 along c, with a root mean square of 2.22. On their own k-mesh, these sums have 0.52 states per eV and atom at the Fermi level.", "The resistivity times λ is 42.8 × 10⁻¹⁶ Ω m² in the ab plane and 19.9 along c, with a harmonic mean of 30.9.", "The remaining notes are on the crystal's structure and ground state.", "Another structure of this formula, one built by analogy with a form of Y₃Pd₂, in space group R-3, lies 21 meV per atom below the crystal."]}, "run_times": {"this_property": ["r²SCAN single point with band energies (10 atoms, 180 k-points, bands at 42 k-points): 20 s on 4 vCPUs (Intel Xeon).", "r²SCAN single point with band energies, 4 runs (10 atoms, 180 k-points): from 19 s (bands at 236 k-points) to 29 s (bands at 320 k-points) on 16 vCPUs (Intel Xeon), summing to 93 s.", "BoltzTraP2, band interpolation and Boltzmann transport, 3 runs (10 atoms, 8 bands): from 3 s (42 irreducible k-points) to 4 s (236 irreducible k-points) on 4 vCPUs (Intel Xeon), summing to 10 s.", "Together these used 27 vCPU-minutes."]}}